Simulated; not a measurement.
{"formula": "La2Rh3Sn5", "space_group": "Ibam", "property": "surface energy and work function", "of": {"face": "(1 1 0)", "terminations": ["Sn, with 2 Rh at 0.63 Å beneath it as cut", "La, with 2 Sn at 0.80 Å beneath it as cut"]}, "method": {"name": "r²SCAN on a slab", "program": "dft", "known_error": "In our r²SCAN tests on four faces of Fe and Ni, work functions were 0.25 to 1.0 eV too low, and Fe's mean surface energy matched measurement; other magnets' are untested."}, "notes": ["The slab was started in the crystal's magnetic order, and no other was tried at the face.", "The surface stress is rough: in our test on one face of a metal, it went from 0.8 to 1.9 N/m with the mesh and the thickness.", "The cut breaks 14.7 La–Sn (3.20 to 3.54 Å), 9.2 Rh–Sn (2.58 to 2.90 Å), 3.7 La–Rh (3.33 Å) and 3.7 Sn–Sn (2.98 Å) bonds per nm², for the two new faces together.", "The slab's two sides differ, so its energy and stress are their means, and any pair of numbers is in the order of the terminations.", "The slab is bare and stoichiometric. A learned potential (PET-OMat) chose its cut and starting positions, from which r²SCAN relaxed it, with its middle held. A reconstruction may have been missed, and no other thickness was tried.", "The values leave out spin–orbit coupling."], "caution": "The crystal's structure or ground state is in some doubt; see the notes after the results.", "structure": {"cell": {"a": 10.927, "b": 12.909, "c": 6.456}, "sites": [["La", "8j", 0.2295, 0.3579, 0], ["Rh", "4a", 0, 0, 0.25], ["Rh", "8j", 0.1075, 0.6399, 0], ["Sn", "4b", 0.5, 0, 0.25], ["Sn", "8g", 0, 0.225, 0.25], ["Sn", "8j", 0.1642, 0.0891, 0]], "relaxed_in": "r²SCAN", "starting_structure": "a measured one from the Crystallography Open Database", "slab": {"atoms": 40, "thickness_A": 16.7, "surface_cell": {"a": 6.46, "b": 9.05, "gamma": 110.9}}}, "values": {"mean_surface_energy_J_per_m2": 1.14, "work_function_eV": [4.29, 3.48], "mean_tensile_surface_stress_averaged_over_directions_N_per_m": 0.8, "outer_atoms_move_out_from_slab_middle_A": [{"Sn": 0.05}, {"La": -0.36}]}, "ground_state": {"method": "r²SCAN", "program": "dft", "energy_above_hull_meV_per_atom": 0, "magnetic_order": "antiferromagnetic", "kind_of_order_is_decided_in_this_method": false}, "notes_on_the_results": {"notes": ["Another cut of this face gives 1.15 J/m².", "Another cut of this face gives 1.2 J/m², as the mean of its two sides.", "The remaining notes are on the crystal's structure and ground state.", "Learned potentials relaxed some other structures of this formula and put them higher, and DFT didn't calculate them, so one may still be lower.", "The magnetic order is undecided, since the lowest states are too close to rank with confidence. DFT often gives a metal weak moments that the real one lacks, so this one's may not be real."]}, "run_times": {"this_property": ["The learned potential PET-OMat, first guess at the structure, which DFT may not use (40 atoms): 12 s on 4 vCPUs (Intel Xeon).", "The learned potential PET-OMat, screening and relaxations of candidate slabs, 3 runs (at most 96 atoms): from 78 s (1 face) to 3.5 min (7 faces) on 16 vCPUs (AMD EPYC), summing to 7.2 min.", "r²SCAN relaxation in a fixed cell, 7 runs (spin-polarised, cell with vacuum): from 5.4 min (80 atoms, 8 k-points, 6 steps) to 16 min (80 atoms, 12 k-points, 8 steps) on 16 vCPUs, summing to 58 min.", "r²SCAN single point, 9 runs: from 3.2 min (40 atoms, 216 k-points, spin-polarised) to 16 min (80 atoms, 30 k-points, spin-polarised, cell with vacuum) on 16 vCPUs, summing to 66 min.", "r²SCAN single point (80 atoms, 120 k-points, spin-polarised): 3.9 min on 32 vCPUs (AMD EPYC).", "Together these used 37 vCPU-hours.", "These runs were for 5 cuts of its faces together."]}}